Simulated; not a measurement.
{"step": "SiF* + H* → HF* + Si*", "face": "Rh(111)", "about": "Part of a network of reactions for the thermal atomic layer deposition of Rh on itself. The slab was cut from the crystal at rev-vdW-DF2's lattice (a = 3.811 Å), and is 6.6 Å thick, with its lowest 50% of atoms held. In rev-vdW-DF2's tests of this slab with Cl, CO and an adatom, a finer k-mesh than the energies' moved an energy of adsorption by up to 0.01 eV (0.6%), a wider cell (where the site was the same) by 0.04 eV (2.1%), and more held layers by 0.06 eV (3.0%), where the percentages are of those energies' mean size. The clean slab has no moment in rev-vdW-DF2, but r²SCAN+rVV10 has a magnetic state that is 3 meV an atom lower, which isn't used.", "method": "Plane-wave PAW DFT in our DFT code. rev-vdW-DF2 made the structures and vibrations, from starts that learned potentials proposed, and r²SCAN+rVV10, optB88-vdW and RPBE are single points on those structures. optB88-vdW is close kin to rev-vdW-DF2, so their agreement shows little, and RPBE has no dispersion, so it binds large fragments too weakly. A star marks what is adsorbed. Each fragment is alone in its cell on a clean face, where a film that grows is crowded and rough. Energies are electronic, with no zero-point energy unless they say so. The slab is Rh64, with its lowest 32 atoms held, in a cell of 1.01 nm² by 22.5 Å, with a dipole correction. Its k-mesh is 2×2 shifted for structures and 3×3 shifted for energies, which are extrapolated from a Gaussian smearing of 0.2 eV. Each energy had a search for lower electronic states. rev-vdW-DF2's also tested for a magnet, and the other methods have spin only where it found one. Wavenumbers are with the slab held still, so by the reduced mass the stretch of a bond to one of its atoms is too low, by up to about half where that atom is much the lighter. Reactants and products are each at their lowest found, and apart, from runs that aren't among those timed here. Atoms count as bonded within 1.22 times the sum of their covalent radii plus 0.1 Å, and hollows of different stacking aren't told apart.", "search": "The learned potential PET-MAD began 18 scans and 40 guesses with the bonds half made, and refined the lowest, which it also tried at 24 other places. Another learned potential climbed from 32 copies of the lowest tops. DFT tried 3 of the lowest paths, and a lower one may exist. Moves between sites and conformers are taken to be faster than the step. One calculator jumped between all these structures, which is the likely cause of any warning on its trajectory's energy.", "known_errors": ["Against 15 barriers of small molecules on Ru, Rh, Ir and NiAl, derived from measurements (three are those of functionals that match molecular beams, one of them RPBE), the mean absolute error was 0.41 eV (46% of the mean size) in rev-vdW-DF2, 0.50 (55%) in r²SCAN+rVV10, 0.35 (39%) in optB88-vdW and 0.16 (18%) in RPBE. On average rev-vdW-DF2 put the 7 from the gas 0.56 eV (77%) too low, the 5 splittings on the surface 0.29 eV (31%) too low and the 3 recombinations 0.28 eV (22%) too high. In rev-vdW-DF2, 29 differences between them of over 0.2 eV (0.87 on average) were 58% off, and 86% had the right sign. So rev-vdW-DF2 missed our pass mark (0.2 eV and 25%, with differences under 50% off and 85% right in sign). RPBE met it. Trends between faces are barely tested. No measured case had a halogen, a precursor or a large ligand, or was on Mo or a silicide.", "A random 162 steps were searched again on PET-MAD alone, about three times as hard and from another seed. In rev-vdW-DF2 its top was over 0.1 eV lower (about 14% of a typical barrier) in 24, and that much higher in 11. Only 10 of the lower ones were converged saddles that lead to the products, and those were at most 0.5 eV lower.", "As a test of the program alone, VASP made r²SCAN+rVV10 single points on the same structures for 1099 steps of smaller fragments without spin. Its barriers differed from our DFT code's by a mean 0.004 eV (0.6% of their mean size), and by at most 0.03."], "outcome": "The top is a saddle that was converged on DFT's forces, with a negative curvature along its mode. DFT relaxations from its two sides gave the structures before and after it. Those could stop at 0.05 eV/Å, so either may be a shelf and no true minimum.", "top_above_the_reactants_eV": {"rev-vdW-DF2": 2.29, "r²SCAN+rVV10": 2.55, "optB88-vdW": 2.32, "RPBE": 2.31, "range": "0.26 eV, 11% of their mean size (0.26 eV without RPBE)"}, "reaction_energy_eV": {"rev-vdW-DF2": 1.98, "r²SCAN+rVV10": 2.21, "optB88-vdW": 1.96, "RPBE": 1.85, "range": "0.36 eV, 18% of their mean size (0.25 eV without RPBE)", "signs": "agree"}, "rates": {"about": "By transition-state theory, at kT/h over the highest in free energy of the top and the two sides, with no tunnelling, diffusion or count of equivalent paths. Where two fragments meet, a constant is per site, and is to be multiplied by both coverages. The adsorbate's atoms vibrate harmonically on a rigid slab, with imaginary modes and those under 50 cm⁻¹ raised to that, which understates the entropy of what is loosely bound.", "°C": [200, 300, 400], "forward": {"rev-vdW-DF2_zero_point_change_to_the_top_eV": -0.06, "rev-vdW-DF2_prefactor_over_the_top_at_300_°C_per_s": "1.9e+13", "log10_rate_constant_per_s": {"rev-vdW-DF2": [-10.5, -6.3, -3.3], "r²SCAN+rVV10": [-13.3, -8.6, -5.3], "optB88-vdW": [-10.8, -6.5, -3.5], "RPBE": [-10.8, -6.5, -3.5], "range": [2.8, 2.3, 2.0], "range_without_RPBE": [2.8, 2.3, 2.0]}}, "backward": {"rev-vdW-DF2_zero_point_change_to_the_top_eV": -0.09, "rev-vdW-DF2_prefactor_over_the_top_at_300_°C_per_s": "2.5e+11", "log10_rate_constant_per_s": {"rev-vdW-DF2": [9.1, 9.5, 9.8], "r²SCAN+rVV10": [8.8, 9.2, 9.5], "optB88-vdW": [8.5, 9.0, 9.3], "RPBE": [7.5, 8.1, 8.6], "range": [1.6, 1.4, 1.2], "range_without_RPBE": [0.6, 0.5, 0.5]}}}, "in_rev-vdW-DF2": {"apart": {"SiF*": "Si to 3 Rh", "H*": "H to 3 Rh", "HF*": "no bond to the slab", "Si*": "Si to 3 Rh"}, "along_the_path": {"before": {"eV_against_the_top_on_the_structures_mesh": -2.35, "parting_F1–Si2_Å": 1.6, "forming_F1–H3_Å": 3.89, "bonded": "Si to 3 Rh; H to 3 Rh"}, "top": {"eV_against_the_top_on_the_structures_mesh": 0.0, "parting_F1–Si2_Å": 2.01, "forming_F1–H3_Å": 1.12, "bonded": "Si to 3 Rh; H to 1 Rh"}, "after": {"eV_against_the_top_on_the_structures_mesh": -0.34, "parting_F1–Si2_Å": 3.49, "forming_F1–H3_Å": 0.95, "bonded": "Si to 3 Rh"}}, "at_the_top": {"bonds_to_the_slab_Å": {"Si2–Rh(s)": [2.28, 2.28, 2.33], "H3–Rh(s)": [1.99]}, "own_bonds_Å": {"F1–Si2": 2.01, "F1–H3": 1.12}, "bader_charge_e": 0.89, "bader_charges_e": {"F1": -0.74, "Si2": 1.16, "H3": 0.47}, "work_function_eV": {"clean": 5.43, "with_it": 5.37}, "d_band_centre_of_the_bonded_atoms_when_clean_eV": -1.77, "largest_move_of_a_slab_atom_Å": 0.12, "wavenumbers_cm-1": "727i 38 136 216 241 307 553 580 1328", "structure_Å": "F1 0.00 0.00 2.97; Si2 1.32 0.75 1.66; H3 -0.49 -0.27 2.00; Rh(s) -0.13 -0.08 0.05; Rh(s) 1.29 2.39 0.07; Rh(s) 2.72 -0.09 0.07"}}, "run_times": ["a search for a fragment's poses with the learned potential PET-MAD (66 atoms): 70 s on 16 vCPUs (AMD EPYC).", "a search for a step's saddles with the learned potential PET-MAD (67 atoms): 833 s on 16 vCPUs (Intel Xeon).", "rev-vdW-DF2 search for a saddle and its ends in our DFT code, with the learned potential PET-MAD choosing the steps (67 atoms): 704 s on 16 vCPUs (AMD EPYC).", "rev-vdW-DF2 relaxation of a slab in our DFT code (64 atoms): 27 s on 16 vCPUs (AMD EPYC).", "rev-vdW-DF2 single point on a slab in our DFT code, with a search for lower electronic states, 3 runs (64 to 67 atoms): 21 to 254 s each on 16 vCPUs (AMD EPYC).", "r²SCAN+rVV10 single point on a slab in our DFT code, with a search for lower electronic states, 2 runs (64 to 67 atoms): 103 to 201 s each on 16 vCPUs (AMD EPYC, Intel Xeon).", "optB88-vdW single point on a slab in our DFT code, with a search for lower electronic states, 2 runs (64 to 67 atoms): 43 to 65 s each on 16 vCPUs (AMD EPYC, Intel Xeon).", "RPBE single point on a slab in our DFT code, with a search for lower electronic states, 2 runs (64 to 67 atoms): 26 to 42 s each on 16 vCPUs (AMD EPYC, Intel Xeon).", "searches for saddles and their ends with a learned potential, and not DFT (67 atoms): 8 s on one shared H100.", "rev-vdW-DF2 force constants of an adsorbate by finite differences in our DFT code (67 atoms): 684 s on 16 vCPUs (Intel Xeon)."]}